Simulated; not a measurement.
{"formula": "AgCuGa2O4", "space_group": "P-6m2", "property": "point defect", "of": {"defect": "Ga vacancy"}, "method": {"name": "HSE06 supercell at one k-point, with the atoms held where r²SCAN left them after a search in PBEsol, and corrected for its size", "program": "VASP 6.6.1, with our DFT code for the band gap and the permittivities, and pydefect 0.10.1 for the correction"}, "notes": ["Charges from +1 to −3 were calculated, in a supercell of 96 atoms whose images lie 10.3 Å apart. There, at one mean-value k-point, away from Γ, VASP relaxed 28 defect structures with PBEsol, and then, with r²SCAN, the best at each charge that the defect held. A relaxation stops, often at its first step in the second functional, once it is predicted to gain under 4 meV more in the first or 8 meV in the second, and that gain is counted. One that runs out of steps may have up to 50 meV left. The size correction (after Kumagai and Oba) uses a static permittivity of 7.6 to 11.6 by axis.", "At a charge of −1 or above, the vacancy's holes can bond the anions around it in many ways. So further starting structures brought those anions together, or moved one towards the empty site. The most promising new structures, if any, were also relaxed in r²SCAN, and count where it finds them clearly lower. A still lower one isn't ruled out.", "Each charge's spin was chosen at a k-point that splits degenerate levels, and in PBEsol unless another came close there, so a higher one may be the true one.", "The remaining notes are on the crystal's structure and ground state.", "r²SCAN binds monovalent Cu in oxides too weakly against divalent Cu and the metal, by about 0.1 eV for each Cu atom in our test against measurement. So it makes Cu₂O unstable against CuO and Cu, though the real one is stable.", "r²SCAN puts Cu's and Ag's filled d levels too high, so such a compound's gap is typically 0.8 to 1.5 eV too narrow, and can close."], "caution": "Some of these results are doubtful; see the notes after them.", "values": {"host_band_gap_eV": 1.64, "stable_charges": [0, -1, -2, -3], "further_charges_may_be_stable": true, "transition_levels": [{"charges": "0/-1", "above_valence_band_eV": null, "below_conduction_band_eV": null}, {"charges": "-1/-2", "above_valence_band_eV": null, "below_conduction_band_eV": null}, {"charges": "-2/-3", "above_valence_band_eV": null, "below_conduction_band_eV": null}]}, "structure": {"cell": {"a": 2.976, "c": 11.924}, "sites": [["Ag", "1a", 0, 0, 0], ["Cu", "1d", "1/3", "2/3", 0.5], ["Ga", "2i", "2/3", "1/3", 0.2605], ["O", "2g", 0, 0, 0.1763], ["O", "2h", "1/3", "2/3", 0.3449]], "relaxed_in": "r²SCAN", "starting_structure": "a calculated one from the Open Quantum Materials Database"}, "ground_state": {"method": "r²SCAN", "program": "our DFT code", "energy_above_hull_meV_per_atom": 31, "magnetic_order": "none"}, "notes_on_the_results": {"notes": ["VASP then ran HSE06 on three of the defect's structures and on the perfect cell, with the atoms held. Those are the states that were stable in r²SCAN or might become so, and the hybrid hasn't tested any other charge. The valence-band top is the perfect cell's highest level, moved by r²SCAN's step from its k-point to the true top, and the gap of 1.6 eV is HSE06's by our DFT code.", "A carrier that is widely spread in r²SCAN isn't shown to be localised in the hybrid. In so small a cell its exchange with itself and the size correction then make its level too deep, so that isn't settled. In our tests such acceptors came out 0.15 to 0.35 eV deeper than measured.", "As the Fermi level rises through the gap, the defect's charge goes from 0 to −1, then −2, then −3. (0/−1) isn't settled: at a charge of 0, a further hole may well be held like the one before it, but this method can't show by how much. (−1/−2) isn't settled, and came out 0.78 eV above the valence-band top and 0.86 eV below the conduction-band bottom. (−2/−3) isn't settled, and came out 1.03 eV above the valence-band top and 0.61 eV below the conduction-band bottom. It isn't known whether the defect can turn positive.", "Counting from the valence-band top, the study from r²SCAN's energies, in the same gap, has (0/−1) not settled; (−1/−2) not settled; (−2/−3) at 0.66 eV. Not all of that study's levels are settled.", "At a charge of −3, its 6 nearest O (at first 1.99 Å away) move about 0.2 Å outwards. At a charge of −2, with one unpaired electron and 69% of the atoms' spin on four Cu, its 6 nearest O (at first 1.99 Å away) move about 0.2 Å outwards. At a charge of −1, with two unpaired electrons and 61% of the atoms' spin on five Cu, its 6 nearest O (at first 1.99 Å away) move about 0.2 Å outwards.", "At a charge of −1 a carrier has a wide orbital, which in so small a cell gains up to 0.12 eV too much by exchange with itself, so it may be bound that much less."], "on_the_method": {"known_error": "This sort of defect wasn't checked systematically, but donors' levels deeper than 0.1 eV were 0.3 eV from measured ones on average, and anion vacancies' 0.5 eV."}}, "run_times": {"this_property": ["Our DFT code, r²SCAN single point (8 atoms, 128 k-points): 8 s on 4 vCPUs (AMD EPYC).", "Our DFT code, HSE06 single point with band energies (8 atoms, 243 k-points, bands at 4 k-points): 70 s on 16 vCPUs (AMD EPYC).", "Our DFT code, r²SCAN single point with band energies (8 atoms, 300 k-points, bands at 4 k-points): 6 s on 4 vCPUs (AMD EPYC).", "Our DFT code, r²SCAN DFPT Γ-point phonons, permittivity and Born charges with their ground state (8 atoms, 363 k-points, further k-points of its own for the field's response): 34 s on 16 vCPUs (AMD EPYC).", "pydefect, finite-size charge corrections, 38 runs: 2 to 4 s each on 4 vCPUs, summing to 1.7 min.", "Its runs, timed or not, include those on the perfect crystal, and the semilocal search for the defect's structures."]}}